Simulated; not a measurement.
{"property": "formation energy and charge levels of a defect in a 2D semiconductor or insulator", "host": "monolayer h-BN (honeycomb)", "formula": "BN", "defect": "C on a site of B beside C on a site of N", "symbol": "C_B–C_N", "series": ["Atoms on a site of B, beside C on a site of N, in monolayer h-BN, with what is put in changing", "Monolayers with C on the site of a cation beside C on the site of an anion, with the host changing"], "method": "Plane-wave PAW DFT in our DFT code, on a free-standing monolayer that repeats only in its plane, with no symmetry and no vibrations. r²SCAN+rVV10 made 67 rough relaxations in a cell of 50 sites at one k-point, from different sites, remade bonds, random moves and net spins, and from the lowest neutral shapes among 120 relaxations in the learned potential PET-MAD and in another. r²SCAN+rVV10 relaxed the lowest few at each charge in the main cell of 162 sites at Γ, and HSE06, which has no dispersion here, relaxed the lowest few of those, and each charge's shape at the next. r²SCAN+rVV10 also tried HSE06's lowest. rev-vdW-DF2 relaxed only r²SCAN+rVV10's lowest, or failing that HSE06's. Each of these three functionals has its own lattice, which is held. Forces were brought under 0.025 eV/Å. The charges from −2 to +2 were tried. The screened hybrid is a single point on HSE06's structure. It is r²SCAN with a share of exact exchange that follows the sheet's calculated screening, from 18% at short range to 100% at long range. Spin–orbit coupling is only in the values that name it, which are single points with any moment along the normal. Each listed charge's lowest state in the main cell was tested by our DFT code's search for lower electronic states. A charged cell is corrected to a lone defect by our own form of the dielectric-slab correction (after Komsa and others, Phys. Rev. X 4, 031044), with r²SCAN+rVV10's static polarisabilities and the far atoms' potentials.", "lab_check_and_known_error": "This kind missed its lab check for levels, sites and ionisation energies, and passed it for the type of doping. The levels were measured by tunnelling in Mo and W dichalcogenides on substrates, while these sheets are free, and are themselves uncertain by 0.1 to 0.35 eV. With spin–orbit shifts added, HSE06's one-electron levels missed 21 measured depths by 0.30 eV on average (14% of the gap, against a mark of 10%), mostly by being shallower, and ordered 87% of clearly different pairs rightly. Its charge transition levels missed 12 by 0.29 eV (15%), the screened hybrid's by 0.27 (14%), and both ordered only 55% rightly. HSE06 had the measured type of doping in 24 of 26 cases, and the site, shape or spin in 10 of 14, some of them measured on thicker crystals, and two hosts' ionisation energies missed by 3% on average. Before doubtful measurements were set aside those were 25 of 29, 10 of 15 and, for three hosts, 6%. No formation energy was checked against a measurement. In r²SCAN+rVV10, and mostly in Mo and W dichalcogenides, a cell about twice as large moved formation energies and levels by 0.02 eV on average (under 1% of the mean energy or gap), though a shallow carrier's can move by 0.2. In that functional VASP repeated 49 formation energies to 0.02 eV on average (0.7% of their mean size), and 99 levels to under 0.01 eV (0.3% of the gap). In 59 cases from across this kind, a search with three times the starts found an HSE06 state that was over 0.1 eV lower (4% of a typical gap) at 10 of 195 charges, by up to 0.85 eV, though at none in a Mo or W dichalcogenide.", "definitions": "A defect counts as named while its guests stay near their sites and no other atom leaves its own by most of a bond. Other defects of the same atoms, such as swaps, weren't searched in full. Charge transition levels are thermodynamic, between the lowest shapes and spins found at each charge, and include the weakly screened energy of charging a sheet in vacuum. Of the band gaps, only the screened hybrid's and G₀W₀'s have that energy too, so a level just beyond another method's edge (a negative depth) can be inside a free sheet's gap. The screened hybrid's depths can be a few tenths of an eV too large, as its gap is mostly wider than G₀W₀'s and lacks spin–orbit coupling. A substrate or a dielectric would narrow the gap, and make donors and acceptors shallower. A carrier spreads over the cell if its mean weight on the outer half of the atoms is over 60% of that on all. A charge that is only such a carrier isn't counted, and a method that doesn't hold a charge has no value for its levels. A defect that is positive at mid-gap acts as a donor, and one that is negative as an acceptor, while a neutral one may still be a deep trap. There two charges are given where a level lies within 0.1 eV, and a neutral defect's spread carrier counts as given up. The screening length is 2π times the in-plane polarisability. One-electron levels are Kohn–Sham eigenvalues above that method's valence band, aligned by the far atoms with no charge correction. They're among the ten bands on either side of the last filled one, less those that spread over the cell. Without spin or spin–orbit coupling each holds two electrons. HSE06's solid reservoirs have r²SCAN+rVV10's cells, which are scaled to its own minimum unless they hold layers, chains or molecules. In a limit that is rich in one of the host's elements, the monolayer sets the other's, and no further compound is considered. A method in which the monolayer is unstable against its elements has no such limits. Heights count from the bent sheet, and nearest atoms are in Å from the defect's middle, with z along the normal. Moments are Hirshfeld's. A small v is a vacancy.", "notes": ["The bottom of this sheet's conduction band is a weakly bound state near the vacuum level, so depths from it are less sure.", "At the charge +2, HSE06 didn't hold a further hole at the defect.", "At the charge -2, HSE06 didn't hold a further electron at the defect."], "host_values": {"lattice_constants_Å": {"HSE06": [2.495], "r²SCAN+rVV10": [2.499], "rev-vdW-DF2": [2.509]}, "bonds_in_HSE06_Å": {"B–N": [1.44]}, "band_gap_eV": {"HSE06": 5.67, "screened hybrid": 7.72, "r²SCAN+rVV10": 5.21, "rev-vdW-DF2": 4.36, "r²SCAN+rVV10 with spin–orbit coupling": 5.21, "G₀W₀ from r²SCAN, on HSE06's structure": 7.34}, "valence_band_from_the_vacuum_eV": {"HSE06": -6.57, "screened hybrid": -7.85, "r²SCAN+rVV10": -6.04, "rev-vdW-DF2": -5.97, "r²SCAN+rVV10 with spin–orbit coupling": -6.04}, "static_screening_length_in_r²SCAN+rVV10_Å": 8.6, "formation_energy_eV_per_formula_unit": {"HSE06": -2.67, "r²SCAN+rVV10": -2.69, "rev-vdW-DF2": -2.55}}, "formation_energy_when_neutral_eV": {"from graphite, α-B and N₂ gas": {"HSE06": 4.77, "r²SCAN+rVV10": 4.95, "rev-vdW-DF2": 4.68}, "on the two limits": "They are lower bounds, since a guest's own compounds with the host's elements may form first, which can raise them by several eV.", "B-rich, with C from graphite": {"HSE06": 2.1, "r²SCAN+rVV10": 2.26, "rev-vdW-DF2": 2.13}, "N-rich, with C from graphite": {"HSE06": 2.1, "r²SCAN+rVV10": 2.26, "rev-vdW-DF2": 2.13}}, "energy_to_part_it_into_its_two_neutral_defects_eV": {"HSE06": 4.08, "r²SCAN+rVV10": 4.0, "rev-vdW-DF2": 4.0}, "charge_with_the_Fermi_level_at_mid_gap": {"HSE06": "0", "screened hybrid": "0", "r²SCAN+rVV10": "0", "rev-vdW-DF2": "0"}, "charges_stable_within_the_gap": {"HSE06": [0], "screened hybrid": [1, 0, -1]}, "charge_transition_levels": [{"transition": "(+1/0)", "from_the_vacuum_eV": {"HSE06": -6.6, "screened hybrid": -6.68, "r²SCAN+rVV10": -6.39, "rev-vdW-DF2": -6.4, "r²SCAN+rVV10 with spin–orbit coupling": -6.39}, "above_the_valence_band_eV": {"HSE06": -0.03, "screened hybrid": 1.16, "r²SCAN+rVV10": -0.35, "rev-vdW-DF2": -0.43, "r²SCAN+rVV10 with spin–orbit coupling": -0.35}, "below_the_conduction_band_eV": {"HSE06": 5.7, "screened hybrid": 6.56, "r²SCAN+rVV10": 5.56, "rev-vdW-DF2": 4.79, "r²SCAN+rVV10 with spin–orbit coupling": 5.56}}, {"transition": "(0/-1)", "caution": "Some of these results are doubtful; see the notes after them.", "from_the_vacuum_eV": {"HSE06": -0.56, "screened hybrid": -0.58, "r²SCAN+rVV10": -0.67, "r²SCAN+rVV10 with spin–orbit coupling": -0.67}, "above_the_valence_band_eV": {"HSE06": 6.01, "screened hybrid": 7.27, "r²SCAN+rVV10": 5.37, "r²SCAN+rVV10 with spin–orbit coupling": 5.37}, "below_the_conduction_band_eV": {"HSE06": -0.34, "screened hybrid": 0.45, "r²SCAN+rVV10": -0.17, "r²SCAN+rVV10 with spin–orbit coupling": -0.17}, "notes_on_the_results": {"caution": ["In HSE06, r²SCAN+rVV10 and r²SCAN+rVV10 with spin–orbit coupling electrons reach far into the cell's vacuum, so that state may not be bound."]}}], "agreement_of_the_methods": "HSE06, r²SCAN+rVV10 and rev-vdW-DF2 agree on the sign of the formation energy from the elements, and span 0.27 eV, or 5% of the largest. HSE06, screened hybrid, r²SCAN+rVV10 and rev-vdW-DF2 agree on its charge at mid-gap. From the vacuum, the 4 functionals' (+1/0) levels span 0.29 eV, or 5% of HSE06's gap. From the vacuum, the 3 functionals' (0/-1) levels span 0.11 eV, or 2% of HSE06's gap.", "states": [{"charge": 1, "method": "HSE06", "net_spin_μB": 1, "structure": "One C lies 0.06 Å sideways from a site of B, with 2 N at 1.36 Å and 1 C at 1.43 Å. One C lies 0.07 Å sideways from a site of N, with 1 C at 1.43 Å and 2 B at 1.53 Å. The two sites are 1.44 Å apart. The C and the other C are 1.42 Å apart.", "largest_moments_μB": ["C 0.44", "N 0.07", "N 0.07", "C 0.06"], "Bader_charges_e": ["C +1.01", "C -1.24"], "one_electron_levels_in_the_gap_eV": {"HSE06": ["4.07: up, empty, 43% on C, 30% on B, 27% on N", "5.60 (×2): up, empty, 60% on B, 36% on N", "0.70: down, empty, 46% on C, 35% on N, 18% on B", "4.40: down, empty, 37% on C, 36% on B, 27% on N", "5.61 (×2): down, empty, 60% on B, 36% on N"], "r²SCAN+rVV10 with spin–orbit coupling": ["0.16: empty", "3.59: empty", "3.75: empty", "5.00 (×2): empty", "5.12 (×2): empty", "5.15 (×2): empty"]}, "charge_correction_eV": 0.88, "nearest_atoms": ["C 0.00 -0.71 0.00", "C 0.00 0.71 0.00", "N 1.19 -1.37 0.00", "N -1.19 -1.37 0.00", "B -1.31 1.52 0.00", "B 1.31 1.52 0.00", "B 1.24 -2.85 0.00", "B -1.24 -2.85 0.00", "B 2.50 -0.64 0.00", "B -2.50 -0.64 0.00", "N -1.26 2.94 0.00", "N 1.26 2.94 0.00", "N 2.53 0.79 0.00", "N -2.53 0.79 0.00", "N 0.00 -3.55 0.00", "B 0.00 3.66 0.00"]}, {"charge": 0, "method": "HSE06", "net_spin_μB": 0, "structure": "One C lies on a site of B, with 1 C at 1.37 Å and 2 N at 1.40 Å. One C lies 0.07 Å sideways from a site of N, with 1 C at 1.37 Å and 2 B at 1.50 Å. The two sites are 1.44 Å apart. The C and the other C are 1.36 Å apart.", "Bader_charges_e": ["C +0.77", "C -1.43"], "one_electron_levels_in_the_gap_eV": {"HSE06": ["0.62: filled, 43% on C, 40% on N, 17% on B", "5.33: empty, 42% on B, 35% on C, 23% on N"], "r²SCAN+rVV10 with spin–orbit coupling": ["0.52 (×2): filled", "4.52 (×2): empty"]}, "nearest_atoms": ["C 0.00 -0.68 -0.02", "C 0.00 0.68 -0.02", "N 1.20 -1.40 -0.02", "N -1.20 -1.40 -0.02", "B -1.28 1.47 -0.01", "B 1.28 1.47 -0.01", "B 2.48 -0.67 -0.02", "B -2.48 -0.67 -0.02", "B 1.23 -2.85 -0.02", "B -1.23 -2.85 -0.02", "N -1.26 2.92 -0.01", "N 1.26 2.92 -0.01", "N 2.53 0.76 -0.01", "N -2.52 0.76 -0.01", "B 0.00 3.62 -0.01", "N 0.00 -3.57 -0.02"]}, {"charge": -1, "method": "HSE06", "net_spin_μB": 1, "structure": "One C lies 0.08 Å along the normal from a site of B, with 1 C at 1.40 Å and 2 N at 1.41 Å. One C lies 0.06 Å sideways from a site of N, with 1 C at 1.40 Å and 2 B at 1.47 Å. The two sites are 1.44 Å apart. The C and the other C are 1.40 Å apart.", "largest_moments_μB": ["C 0.34", "B 0.07", "B 0.07"], "Bader_charges_e": ["C +0.70", "C -1.65"], "one_electron_levels_in_the_gap_eV": {"HSE06": ["0.31: up, filled, 86% on N, 13% on B", "1.57: up, filled, 45% on C, 32% on N, 22% on B", "5.34: up, filled, 40% on B, 37% on C, 23% on N", "0.33: down, filled, 86% on N, 13% on B", "1.88: down, filled, 52% on C, 25% on N, 23% on B"], "r²SCAN+rVV10 with spin–orbit coupling": ["0.30 (×2): filled", "1.45: filled", "1.66: filled", "4.92: filled"]}, "charge_correction_eV": 0.9, "nearest_atoms": ["C 0.00 -0.70 0.12", "C 0.00 0.70 0.10", "N 1.22 -1.41 0.06", "N -1.22 -1.41 0.06", "B -1.25 1.47 0.07", "B 1.25 1.47 0.07", "B 2.47 -0.68 0.04", "B -2.47 -0.68 0.04", "B 1.24 -2.84 0.03", "B -1.24 -2.84 0.03", "N -1.26 2.93 0.05", "N 1.25 2.93 0.05", "N 2.53 0.76 0.06", "N -2.53 0.76 0.05", "B 0.00 3.63 0.05", "N 0.00 -3.58 0.04"]}], "run_times": ["r²SCAN+rVV10 single point in our DFT code (50 atoms): 9 s on 4 vCPUs (AMD EPYC).", "r²SCAN+rVV10 rough relaxations of the search, up to eight in turn, in our DFT code, 15 runs (50 atoms): 21 to 2,569 s each on 4 vCPUs (AMD EPYC, Intel Xeon).", "relaxations with a learned potential, and not DFT (50 atoms): 19 s on one shared H100.", "relaxations with the learned potential PET-MAD, and not DFT (50 atoms): 365 s on 16 vCPUs (Intel Xeon).", "r²SCAN+rVV10 single point in our DFT code, 5 runs (162 atoms): 28 to 611 s each on 16 vCPUs (AMD EPYC).", "r²SCAN+rVV10 relaxation in our DFT code, 7 runs (162 atoms): 97 to 1,696 s each on 16 vCPUs (AMD EPYC).", "HSE06 single point in our DFT code (162 atoms): 16 s on one H200.", "HSE06 relaxation in our DFT code (162 atoms): 18 s on one H100.", "HSE06 relaxation in our DFT code, 4 runs (162 atoms): 21 to 80 s each on one H200.", "HSE06 search for a lower electronic state in our DFT code (162 atoms): 72 s on one H100.", "HSE06 search for a lower electronic state in our DFT code, 3 runs (162 atoms): 30 to 71 s each on one H200.", "r²SCAN+rVV10 search for a lower electronic state in our DFT code, 3 runs (162 atoms): 74 to 705 s each on 16 vCPUs (AMD EPYC).", "screened hybrid single point in our DFT code (162 atoms): 33 s on one H200.", "screened hybrid single point with a search for a lower electronic state in our DFT code, 2 runs (162 atoms): 80 to 97 s each on one H200.", "rev-vdW-DF2 single point in our DFT code (162 atoms): 27 s on 16 vCPUs (AMD EPYC).", "rev-vdW-DF2 relaxation with a search for a lower electronic state in our DFT code, 3 runs (162 atoms): 48 to 320 s each on 16 vCPUs (AMD EPYC).", "r²SCAN+rVV10 spin–orbit single point in our DFT code (162 atoms): 14 s on one H200.", "r²SCAN+rVV10 spin–orbit single point with a search for a lower electronic state in our DFT code, 2 runs (162 atoms): 13 to 20 s each on one H200.", "screened hybrid single point with a search for a lower electronic state in our DFT code (162 atoms): 41 s on one H100.", "r²SCAN+rVV10 spin–orbit single point with a search for a lower electronic state in our DFT code (162 atoms): 118 s on one H100."]}